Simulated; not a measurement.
{"formula": "Au2HfTe3", "space_group": "P2_1/m", "property": "Mössbauer parameters", "of": {"nucleus": "197Au"}, "method": {"name": "r²SCAN+rVV10", "program": "dft", "known_error": "Those of linear gold(I) were 11 to 38% too small, and those of square-planar gold(III) up to 1.9 mm/s off, most of all where the measured one is near zero."}, "notes": ["Spin–orbit coupling is left out, which can move the gradients at and beside Au, Hf and Te. In our tests it moved some heavy elements' by next to nothing, and Bi's in Bi₂Se₃ by over half.", "Where the asymmetry is near 1, the signs and Vzz's axis say little."], "caution": "The crystal's structure or ground state is in some doubt; see the notes after the results.", "values": {"sites": {"Au1": {"isomer_shift_mm_per_s": null, "quadrupole_splitting_mm_per_s": 1.49, "Vzz_1e21_V_per_m2": 12.7, "asymmetry": 0.82, "Vzz_axis": "towards a neighbouring Te"}, "Au2": {"isomer_shift_mm_per_s": null, "quadrupole_splitting_mm_per_s": -0.7, "Vzz_1e21_V_per_m2": -6.28, "asymmetry": 0.52, "Vzz_axis": "along b"}}}, "structure": {"cell": {"a": 7.79, "b": 4.048, "c": 10.685, "beta": 103.71}, "sites": [["Au", "2e", 0.0639, 0.25, 0.4267], ["Au", "2e", 0.5957, 0.25, 0.0886], ["Hf", "2e", 0.2257, 0.25, 0.71], ["Te", "2e", 0.5864, 0.25, 0.8158], ["Te", "2e", 0.6922, 0.25, 0.4739], ["Te", "2e", 0.954, 0.25, 0.1637]], "relaxed_in": "r²SCAN+rVV10", "starting_structure": "a calculated one from the Alexandria database"}, "ground_state": {"method": "r²SCAN+rVV10", "program": "dft", "energy_above_hull_meV_per_atom": 66, "magnetic_order": "none"}, "notes_on_the_results": {"notes": ["The parameters are for atoms at rest. Velocities are for the γ ray of 77.3 keV. The splitting has the sign of eQVzz, for the ground level's tabulated quadrupole moment Q of +547 mb (Stone, IAEA, INDC(NDS)-0833, 2021). A site's number counts its element's sites in the structure's order.", "At Au1 the isomer shift comes out as +0.67 mm/s.", "At Au2 the isomer shift comes out as +0.12 mm/s.", "By Löwdin's projections in the DFT code, Au1's d orbitals hold 9.67 electrons, and dxy + dx²−y² − (dxz + dyz)/2 − dz² is −0.05, with z along the axis of Vzz; Au2's d orbitals hold 9.69 electrons, and dxy + dx²−y² − (dxz + dyz)/2 − dz² is −0.03, with z along the axis of Vzz. These counts move charge from anions to cations, so they compare only between sites with like neighbours, and to about 0.03 electron. A positive imbalance makes Vzz more positive, but uneven p orbitals, which aren't counted, often outweigh it.", "The isomer shift is against a source in Pt, from the density at the nucleus by a straight line that is fitted to the measured shifts of 12 sites. It misses those by nearly a fifth of their range, so the shift isn't given as a value.", "The remaining notes are on the crystal's structure and ground state.", "Another structure of this formula, one built by analogy with a form of Cu₂HfTe₃, in space group C2/m, lies 21 meV per atom below the crystal.", "The ground state's bands, in r²SCAN+rVV10, touch or overlap only slightly, and that functional can close a real gap."]}, "run_times": {"this_property": ["r²SCAN+rVV10 single point with electric field gradients (12 atoms, 528 k-points): 65 s on 16 vCPUs (Intel Xeon).", "r²SCAN+rVV10 single point with electric field gradients on a coarser k-mesh as a check (12 atoms, 280 k-points): 52 s on 4 vCPUs (Intel Xeon).", "r²SCAN+rVV10 single point (12 atoms, 280 k-points): 41 s on 16 vCPUs (Intel Xeon).", "Together these used 32 vCPU-minutes."]}}